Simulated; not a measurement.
{"formula": "Ce(H2PO2)3·H2O", "space_group": "P-1", "property": "effective masses", "method": {"name": "r²SCAN+rVV10 without spin–orbit coupling or phonons, as the bare bands' conductivity masses, averaged over each edge's carriers at 300 K", "program": "The DFT code and BoltzTraP2 26.3.1"}, "notes": ["A carrier's mass is the harmonic mean over directions.", "The distance to the next band is the least at one k-point, among the states within 0.1 eV of the edge.", "A density-of-states mass is that of one band with both spins which would hold as many carriers.", "The moments are held in their order, which a real crystal may have lost at 300 K. Another order, even of nearly the same energy, can halve or double a heavy mass.", "Values are capped at 50 mₑ. A heavier mass is only rough, and the interpolation's noise can make it far too light.", "Coordinates of k are in the reciprocal axes of the conventional cell.", "The remaining notes are on the crystal's structure and ground state.", "r²SCAN leaves the 4f electron of trivalent Ce at the Fermi level, which can make an insulator a metal. A partly filled 4f shell has several states in r²SCAN, and a calculation can end in one that is up to 0.1 eV per atom above the lowest.", "r²SCAN+rVV10 can choose the wrong magnetic order, or give one to a crystal that really has none."], "caution": "Some of these results are doubtful; see the notes after them.", "values": {"electron_mass_mₑ": "over 50", "electron_masses_by_direction_mₑ": {"at 15° from [1−1−1]": "over 50", "at 23° from [111]": "over 50", "at 19° from b": "over 50"}, "electron_mass_within_layers_mₑ": "over 50", "electron_density_of_states_mass_mₑ": 25, "effective_density_of_conduction_states_at_300_K_per_cm3": 3.2e+21, "conduction_bottom_at": "zone-boundary point k = (0, 0.5, 0)", "distance_to_the_next_conduction_band_of_its_spin_eV": 0.01, "distance_to_the_conduction_bottom_of_the_other_spin_eV": 0.85, "hole_mass_mₑ": "over 50", "hole_masses_by_direction_mₑ": {"along a": "over 50", "at 20° from the normal to the ac plane": "over 50", "at 12° from [01−1]": "over 50"}, "hole_mass_within_layers_mₑ": "over 50", "hole_density_of_states_mass_mₑ": 25, "effective_density_of_valence_states_at_300_K_per_cm3": 3.2e+21, "valence_top_at": "zone-boundary point k = (0.5, 0, −0.5)", "distance_to_the_next_valence_band_of_its_spin_eV": 0.0, "distance_to_the_valence_top_of_the_other_spin_eV": "over 3"}, "structure": {"cell": {"a": 7.096, "b": 7.941, "c": 8.68, "alpha": 109.99, "beta": 98, "gamma": 105.84}, "sites": [["Ce", "2i", 0.1517, 0.3132, 0.3726], ["H", "2i", 0.0561, 0.3553, 0.8787], ["H", "2i", 0.1922, 0.7907, 0.4685], ["H", "2i", 0.1751, 0.9958, 0.5483], ["H", "2i", 0.2288, 0.1707, 0.9155], ["H", "2i", 0.3545, 0.6539, 0.9216], ["H", "2i", 0.3744, 0.8867, 0.8319], ["H", "2i", 0.4549, 0.8614, 0.2539], ["H", "2i", 0.4486, 0.5653, 0.1246], ["P", "2i", 0.0337, 0.1866, 0.9068], ["P", "2i", 0.3543, 0.6927, 0.7748], ["P", "2i", 0.4675, 0.7018, 0.2866], ["O", "2i", -0.0103, 0.2173, 0.0782], ["O", "2i", 0.1176, 0.9788, 0.2451], ["O", "2i", 0.1377, 0.8698, 0.5523], ["O", "2i", 0.1513, 0.5706, 0.6466], ["O", "2i", 0.285, 0.63, 0.3482], ["O", "2i", 0.323, 0.2443, 0.603], ["O", "2i", 0.4646, 0.337, 0.2882]], "relaxed_in": "r²SCAN+rVV10", "starting_structure": "a measured one from the Crystallography Open Database"}, "ground_state": {"method": "r²SCAN+rVV10", "program": "dft", "energy_above_hull_meV_per_atom": 54, "magnetic_order": "ferromagnetic", "kind_of_order_is_decided_in_this_method": false}, "notes_on_the_results": {"notes": ["Electrons, whose edge lies at the zone-boundary point k = (0, 0.5, 0): 330 mₑ at 15° from [1−1−1], 480 at 23° from [111] and 1300 at 19° from b, with a harmonic mean of 510. Within the layers the mass runs from 340 mₑ at 5° from [1−1−1] to 480 at 23° from [111], with a harmonic mean of 400. Their density-of-states mass, that of one band with both spins which would hold as many carriers as all their valleys do, is 25.3 mₑ. At the edge's own wavevector, the next band of its spin lies 0.02 eV higher. Among the states within 0.1 eV of the edge, that vertical distance falls to about 0.01 eV. The other spin's edge lies about 0.85 eV higher.", "Holes, whose edge lies at the zone-boundary point k = (0.5, 0, −0.5): 640 mₑ along a, 7000 at 20° from the normal to the ac plane and 7800 at 12° from [01−1], with a harmonic mean of 1600. Within the layers the mass runs from 640 mₑ along a to 7100 at 22° from [111], with a harmonic mean of 1200. Their density-of-states mass, that of one band with both spins which would hold as many carriers as all their valleys do, is 25.4 mₑ. At the edge's own wavevector, the next band of its spin lies 0.01 eV lower. Among the states within 0.1 eV of the edge, that vertical distance falls to zero. The other spin's edge lies about 3.48 eV lower.", "HSE06 puts the conduction bottom at Γ, so the electrons' masses may differ from these.", "The gap of these bands, 1.06 eV, is well under HSE06's, 4.57, so their edges may be other states than the real ones, or have other shapes.", "The conduction band may be cerium's 4f, which r²SCAN misplaces.", "A check of the slopes at some points suggests that the interpolation makes the electrons about 9% too heavy.", "The remaining notes are on the crystal's structure and ground state.", "The magnetic order is undecided, since the lowest states are too close to rank with confidence.", "Beside the open 4f shell of trivalent Ce, the gap in r²SCAN+rVV10 usually opens at the 4f levels, and one of this size was typically a third of HSE06's in our tests."], "on_the_method": {"known_error": "We have no test on magnets or on bands as narrow as its electrons' and holes', whose masses depend strongly on the functional, and whose real carriers often hop as small polarons."}}, "run_times": {"this_property": ["r²SCAN+rVV10 single point with band energies, 4 runs (38 atoms, 96 k-points, spin-polarised): from 7.2 min (bands at 74 k-points) to 9.2 min (bands at 320 k-points) on 16 vCPUs (AMD EPYC), summing to 33 min.", "BoltzTraP2, band interpolation and Boltzmann transport (38 atoms, 8 bands, 74 irreducible k-points): 5 s on 4 vCPUs (AMD EPYC).", "Together these used 8.8 vCPU-hours."]}}